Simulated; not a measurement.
{"formula": "SrPd2InSn", "space_group": "P2_1/m", "property": "orbital make-up of the electronic states", "method": {"name": "r²SCAN, with Löwdin's projections of the states", "program": "our DFT code", "known_error": "In our tests on 61 crystals, our DFT code and VASP agreed within 0.05 eV on a centre and 1 point on a share nine times in ten, but another choice of orbitals often changes a share by 10 to 60% of itself, and typically moves a centre by 0.1 eV, or by 0.3 for an early metal's d and 0.7 for a metal's p."}, "notes": ["Our DFT code projects the states on free atoms' orbitals, made orthogonal by Löwdin's method, and our own script averages over energy, so counts and shares are approximate.", "A shell's centre is the mean energy of the middle 80% of its filled states, over all its element's atoms, and its marks are the means around their 10% and 90% points. Its count includes its share of the bonds, so a formally empty shell has one too.", "Energies are from the Fermi level, and states are counted down to −12 eV, or −17 for In 5s, In 5p, Sn 5s and Sn 5p. A shell may have gaps between its marks, so its centre is a mean and needn't be a level. Weight in a distant band can pull a mark far out, and the centre too.", "Densities of states are of both spins, and are converged to about 5%, except beside narrow peaks and in dips. Those at the Fermi level are averaged over about 0.1 eV, so beside a steep edge they take in its tail.", "The rest of the states lies in shells that aren't named, such as most elements' outer s, or in no orbital, as between the atoms. Most metals' empty p shells aren't projected on, so their neighbours' counts and shares take in part of that weight.", "The empty d shell of Sr is projected on for the shares, and not for the counts.", "The d shell of Sr is wide enough to take in part of the neighbours' states, so its weight at the Fermi level can be too high.", "These states are calculated without spin–orbit coupling, which would split In 5p and Sn 5p."], "values": {"filled_shells": {"Pd 4d": {"electrons_per_atom": 9.4, "centre_eV": -3.18, "lower_mark_eV": -4.3, "upper_mark_eV": -2.1}, "In 5s": {"electrons_per_atom": 1.3, "centre_eV": -5.58, "lower_mark_eV": -7.7, "upper_mark_eV": -1.4}, "In 5p": {"electrons_per_atom": 2.2, "centre_eV": -2.59, "lower_mark_eV": -6.1, "upper_mark_eV": -0.3}, "Sn 5s": {"electrons_per_atom": 1.5, "centre_eV": -7.63, "lower_mark_eV": -8.8, "upper_mark_eV": -2.1}, "Sn 5p": {"electrons_per_atom": 3.0, "centre_eV": -2.76, "lower_mark_eV": -4.6, "upper_mark_eV": -0.4}}, "states_at_the_fermi_level_per_eV_per_atom": 0.55, "mean_states_per_eV_per_atom_in_ranges_from_the_fermi_level": {"−1.5 to 0 eV": 0.46, "−0.3 to 0 eV": 0.5, "0 to 0.3 eV": 0.55, "0 to 1.5 eV": 0.42}, "shares_at_the_fermi_level_percent": {"In 5p": 26, "Sn 5p": 24, "Sr 4d": 21, "Pd 4d": 18, "Sn 5s": 2, "In 5s": 2, "the rest": 7}, "states_at_the_fermi_level_per_eV_per_atom_of_its_element": {"Sr 4d": 0.58, "Pd 4d": 0.25, "In 5s": 0.05, "In 5p": 0.72, "Sn 5s": 0.066, "Sn 5p": 0.66}}, "structure": {"cell": {"a": 4.71, "b": 4.67, "c": 10.632, "beta": 91.43}, "sites": [["Sr", "2e", 0.2407, 0.25, 0.241], ["Pd", "2e", 0.2604, 0.25, 0.6335], ["Pd", "2e", 0.7876, 0.25, 0.0004], ["In", "2e", 0.7527, 0.25, 0.5007], ["Sn", "2e", 0.2777, 0.25, 0.8815]], "relaxed_in": "r²SCAN", "starting_structure": "a calculated one from the Open Quantum Materials Database"}, "ground_state": {"method": "r²SCAN", "program": "our DFT code", "energy_above_hull_meV_per_atom": 0, "magnetic_order": "none"}, "notes_on_the_results": {"notes": ["Within 1.5 eV of the Fermi level the density of states, per eV and atom and averaged over about 0.1 eV, is highest (0.56) at +0.15 eV. Within 1.5 eV of the Fermi level it is lowest (0.30) at −1.45 eV."]}, "run_times": {"this_property": ["Our DFT code, r²SCAN single point with density of states, 2 runs (10 atoms, 256 k-points, 1,372-point k-mesh for the density of states): 44 to 65 s each on 16 vCPUs (AMD EPYC).", "Of these, the runs added for the analysis of the shells (methods run: r²SCAN) used 12 vCPU-minutes.", "Of these, the runs added for the analysis of the Fermi level (methods run: r²SCAN) used 17 vCPU-minutes.", "A calculation may also rest on runs that weren't added for it."]}}